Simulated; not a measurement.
{"formula": "C12H33F12N6NaO12Si2", "space_group": "P-1", "property": "Bader charges", "method": {"name": "r²SCAN+rVV10, with Bader's analysis of the density", "program": "our DFT code", "known_error": "In our tests on over 100 crystals, our DFT code's and VASP's mean charges of an element differed by 0.01 e in the median, and by about 0.3 e at most, in perchlorates, where our DFT code's match a calculation with all the electrons."}, "notes": ["Sites are numbered by element in the order of the structure's list, and are given only where an element's atoms differ by 0.05 e or more.", "A Bader charge is not an oxidation state: in a salt it's usually smaller, and in an alloy it also counts how the atoms share the space.", "Our own script averages the atoms' charges, and gives any maximum of the density on a bond between two like atoms of a non-metal or metalloid to those atoms.", "The remaining notes are on the crystal's structure and ground state.", "The gap in r²SCAN+rVV10 is typically 20 to 30% too narrow, by our tests."], "structure": {"cell": {"a": 5.467, "b": 10.868, "c": 11.7, "alpha": 107.8, "beta": 102.54, "gamma": 92.97}, "sites": [["Na", "1a", 0, 0, 0], ["Si", "2i", 0.3724, 0.9743, 0.7525], ["C", "2i", 0.0585, 0.7677, 0.2903], ["C", "2i", 0.044, 0.6761, 0.9622], ["C", "2i", 0.1464, 0.3999, 0.404], ["C", "2i", 0.1649, 0.2838, 0.6733], ["C", "2i", 0.2997, 0.5082, 0.3831], ["C", "2i", 0.32, 0.6595, 0.9729], ["O", "2i", 0.0388, 0.23, 0.0666], ["O", "2i", 0.0954, 0.4077, 0.0163], ["O", "2i", 0.2146, 0.2289, 0.575], ["O", "2i", 0.306, 0.6208, 0.4538], ["O", "2i", 0.2918, 0.39, 0.7572], ["O", "2i", 0.4047, 0.4731, 0.2935], ["N", "2i", 0.2213, 0.2708, 0.3472], ["N", "2i", 0.2393, 0.8541, 0.403], ["N", "2i", 0.4527, 0.7676, 0.9498], ["H", "1c", 0, 0.5, 0], ["H", "2i", 0.0081, 0.1769, 0.7713], ["H", "2i", 0.0549, 0.6022, 0.6345], ["H", "2i", 0.1518, 0.6881, 0.2436], ["H", "2i", 0.1276, 0.1995, 0.3681], ["H", "2i", 0.1444, 0.8942, 0.4698], ["H", "2i", 0.1745, 0.4154, 0.5023], ["H", "2i", 0.1859, 0.2474, 0.2529], ["H", "2i", 0.3332, 0.9278, 0.3848], ["H", "2i", 0.3368, 0.5673, 0.9059], ["H", "2i", 0.365, 0.7993, 0.4372], ["H", "2i", 0.3601, 0.2445, 0.0502], ["H", "2i", 0.4111, 0.272, 0.3812], ["H", "2i", 0.3707, 0.7773, 0.8652], ["H", "2i", 0.4094, 0.6579, 0.0652], ["H", "2i", 0.4316, 0.4352, 0.7266], ["H", "2i", 0.4528, 0.8543, 0.0167], ["F", "2i", 0.1142, 0.9684, 0.6416], ["F", "2i", 0.2, 0.0085, 0.8598], ["F", "2i", 0.3028, 0.8113, 0.7265], ["F", "2i", 0.3709, 0.025, 0.1331], ["F", "2i", 0.4557, 0.1339, 0.7824], ["F", "2i", 0.4534, 0.0615, 0.354]], "relaxed_in": "r²SCAN+rVV10", "starting_structure": "a measured one from the Crystallography Open Database"}, "values": {"mean_charges_e": {"Na": 0.91, "Si": 3.41, "C": 1.02, "O": -1.27, "N": -1.13, "H": 0.38, "F": -0.87}, "charges_of_unlike_sites_e": {"C1": 0.31, "C2": 1.73, "C3": 0.28, "C4": 1.75, "C5": 1.77, "C6": 0.27, "H1": 0.66, "H2": 0.12, "H3": 0.1, "H4": 0.08, "H5": 0.51, "H6": 0.51, "H7": 0.1, "H8": 0.48, "H9": 0.52, "H10": 0.14, "H11": 0.51, "H12": 0.52, "H13": 0.51, "H14": 0.52, "H15": 0.13, "H16": 0.66, "H17": 0.49}, "mean_basin_volumes_Å3": {"Na": 7.7, "Si": 2.3, "C": 6.3, "O": 16.5, "N": 11.8, "H": 3.5, "F": 14.0}}, "ground_state": {"method": "r²SCAN+rVV10", "program": "our DFT code", "energy_above_hull_meV_per_atom": 88, "magnetic_order": "none"}, "run_times": {"this_property": ["Our DFT code, r²SCAN+rVV10 single point with Bader charges (78 atoms, 72 k-points): 54 s on 16 vCPUs (AMD EPYC)."]}}